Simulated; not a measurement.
{"title": "A matched pair for the selective deposition of Mo: MoCl₅, with pyridine as the inhibitor, on Mo(110) and on SiO₂", "precursor": "MoCl₅ [molybdenum pentachloride]", "inhibitor": "pyridine", "co-reactant": "H₂ [hydrogen]", "series": ["Selective deposition: MoCl₅ [molybdenum pentachloride], after pyridine, on two surfaces. The first is each member in turn, and the second is amorphous SiO₂ with 4.1 OH per nm²", "Selective deposition: each precursor, after pyridine, on two surfaces. The first is bare Mo(110), and the second is amorphous SiO₂ with 4.1 OH per nm²", "Selective deposition: MoCl₅ [molybdenum pentachloride], after each inhibitor, on two surfaces. The first is bare Mo(110), and the second is amorphous SiO₂ with 4.1 OH per nm²", "Selective deposition: MoCl₅ [molybdenum pentachloride], after pyridine, on two surfaces. The first is bare Mo(110), and the second is each member in turn"], "method": "Plane-wave PAW DFT, on periodic slabs. Learned potentials quenched any glass and proposed the poses and paths, and r²SCAN+rVV10 refined the lowest, so it gives the structures, bond lengths and charges. The other functionals' energies are single points on those structures, with hybrids only where the slab has a gap. A lower pose or path may exist, and only a few sorts of first reaction were searched. On a layer those were up to three sorts at what is left of the surface, and one attack on the inhibitor.", "known_errors": "Such calculations failed our test of whether they predict a measured selectivity. A kinetic rule, which we fixed beforehand, turned their energies into a call of growth on one surface, on the other, or with no selectivity. It was right for 22 of 50 published cases (44%), where always saying “no selectivity” is right for 25. Of the 25 selective cases it got 6 and had 3 backwards, and it called 9 of the other 25 selective. Where all the functionals agreed it was right for 19 of 38. On 24 further cases it got 11, as does that same guess. This tests the slabs, the energies and that rule together, and says nothing of any one energy's accuracy. The simpler comparisons of rates that are given here weren't tested themselves, and neither they nor the methods' agreement should be read as a forecast of whether or where a film grows. Each surface is one small, ideal patch, which is taken to stay as it is. A rate is that of the most reactive site that was found, however scarce, so a face with few such sites can seem as reactive as one with many. Steps, grain boundaries, dirt, later reactions, the precursor's decomposition in the gas and the growth of nuclei are left out, so a ratio of first steps' rates isn't a film's selectivity. This method's transition states missed our check against measurements: r²SCAN+rVV10 put 18 of 19, mostly of small molecules on silicon and metals, lower against the gas than experiments do, and was off by 0.38 eV on average (76% of their mean size, or 3.7 decades in a rate at 250 °C), and rev-vdW-DF2 by 0.30 eV (59%). A second check judged r²SCAN+rVV10's mean errors by pass marks that we fixed beforehand. Its measurements are mostly of small molecules, and its desorptions mostly of weakly bound ones, near 200 K. The 55 free-energy barriers to desorption from metals were 22% off, mostly too high, which passes, but is no better than guessing one value for all (rev-vdW-DF2 was 30% off, mostly too low, and misses). Without Au and Ag r²SCAN+rVV10's error is 32%, which would miss. The 31 on bare oxides and graphite were 18% off, which passes (rev-vdW-DF2 was 29% off, and misses). The 20 prefactors of desorption were 1.5 decades off, mostly too high, which only just passes, but is no better than guessing one value for all. The 16 free-energy barriers to a first reaction on metals were 26% off, mostly too low, which misses (rev-vdW-DF2 was 26% off, mostly too low, and misses). The 14 free-energy barriers to a layer's decomposition on metals were 51% off, mostly too high, which misses, and is no better than guessing one value for all (rev-vdW-DF2 was 50% off, and misses). The worst was four times too high, in a perfect layer that left its fragments no free site, and 3 more layers gave no value. The 10 chances that a precursor reacts at a collision were 4.2 decades off, too high in 8, which misses, and is no better than guessing one value for all (rev-vdW-DF2 was 4.0 decades off, too high in 8, and misses). About half of those references are our estimates from the dose that saturates a face, whereas the calculation is for its best site. The 12 chances that H₂ or CH₄ reacts at a collision with a metal were 1.6 decades off, too high in 12, which passes (rev-vdW-DF2 was 1.0 decades off, too high in 10, and passes). The 43 full layers' densities were 27% off, which misses. On metals the outcome was right for 42 of 43 molecules that react on heating, and 18 of 27 that leave whole, which misses. Another 5 of its slowest cases hadn't ended. No rate was checked for a precursor of Mo, Ru or Hf, on a native oxide, or for any precursor on a layer. The SiO₂ slab isn't in its lowest form. The values here count from the slab as it was prepared, unless they say otherwise.", "definitions": "Energies are electronic ones, in eV, with no zero-point term. A binding energy, a top and a reaction energy count from the surface and the molecule apart, and are negative where they lie lower. A reaction's top is its highest saddle, or what stands in for one, and its products may lie higher still. Its barrier is that top above the whole molecule's bound state, as it's given. No barrier was searched between that state and the gas or a path's start, so the desorption barrier is taken as the binding's size. A reaction's values are those of the site where its path was followed, and its product may lie lower at another. A table of the fastest reaction's rates takes each method's own fastest at each temperature. But on a layer each reaction's way in from the gas was followed too, and gives the top where it's the harder step. A layer's loss counts from the intact layer, with any co-reactant apart. It's that of one of the better-held molecules, so a weaker one may go sooner, and the last ones later. A method that has no value for it is given r²SCAN+rVV10's in the fates. Those and the uptakes are a freshly dosed layer's, before any co-reactant. A star marks what is bound to the surface, and ·H a molecule or ligand that has taken up a hydrogen.", "rates": {"about": "Rates are by transition-state theory, from each named method's energies on r²SCAN+rVV10's structures, with a value for each temperature. The spread is the range of the methods' logarithms. rev-vdW-DF2 and optB88-vdW are close kin, so their agreement shows little. Gases are ideal, with their translation, rigid rotation, symmetry number and spin. Calculated vibrations are r²SCAN+rVV10's harmonic ones, of the whole molecule and of the surface's light atoms that it engages. A small imaginary one counts as real, and any under 50 cm⁻¹ is raised to that. Vibrations from the clean face are r²SCAN+rVV10's harmonic ones for the same sort of state without the inhibitor, so they leave out any entropy that crowding takes. Estimated vibrations come from a rule of ours, which turns a gas's rigid motions into soft vibrations and is fitted to calculated ones, so their prefactors are only typical ones. On 919 calculated states, most of them outside that fit, it misses the free energy's thermal part by 12% on average (about 13-fold in a rate at 280 °C), and by far more with bulky ligands, so it's shifted to match a like calculated state where there is one. Every site is taken to cover 0.2 nm², to match the calculated one, to ignore its neighbours and to trap each molecule that strikes it while it's empty. Desorption follows from that by detailed balance. “At once” marks a constant over kT/h, about 10¹³ s⁻¹, where this theory fails and no spread is given. A reaction's rate is how fast an unreacted site is converted for good, if that were its only reaction. A product can fall back until its by-product leaves, or until a further step uses it up, which is assumed to take a second. Only the time that a site spends unreacted is counted, so a rate can exceed that step's. A reaction with no barrier, whose product lies below the bound molecule, is taken straight from the gas, with no wait as that molecule, so its rate is an upper limit. A layer's group that leaves as a molecule counts as lost only once it's in the gas. An H atom that splits off an arriving molecule on a metal is assumed not to return. The rate includes the wait for a molecule, so it can't exceed the collisions, and methods that all reach that limit may still differ on the barrier. Tunnelling, other conformers and a weakly bound molecule's free gliding are left out, so the spread isn't the whole error. These are single steps on an ideal face, and not rates of growth.", "celsius": [250, 400, 550], "pressures_Pa": {"precursor": 10, "inhibitor": 100, "co-reactant": 100}}, "surfaces": {"Mo(110)": {"is": "bare Mo(110)", "work_function_eV": {"r²SCAN+rVV10": 4.74}}, "SiO₂": {"is": "amorphous SiO₂ with 4.1 OH per nm²", "note": "This is one patch of 1.5 nm² of one glass, whose sites differ from each other and from other patches'. It has strained small rings, and hollows about 5 Å deep.", "slab's_band_edges_from_the_vacuum_eV": {"r²SCAN+rVV10": {"highest_filled": -8.15, "lowest_empty": -1.93}, "HSE06-D3(BJ)": {"highest_filled": -9.09, "lowest_empty": -1.75}}}}, "precursor_on_the_clean_surfaces": {"Mo(110)": {"cell": "1.12 nm², 64 atoms before the gas, 3×3 k-points and 510 eV", "doubts": ["Some of these results are doubtful; see the notes after them."], "whole_molecule": {"held_by": "4 bonds between its Mo and the face's Mo and 8 bonds between its Cl and the face's Mo", "shortest_distances_Å": {"its Mo to the face's Mo": 2.58, "its Cl to the face's Mo": 2.41}, "its_most_stretched_bond": "Mo–Cl, by 16%", "bader_charge_of_the_bound_molecule_e": -1.8, "binding_energy_eV": {"r²SCAN+rVV10": -6.78, "rev-vdW-DF2": -6.31, "optB88-vdW": -6.23, "spread": "0.55 eV (8%)"}, "vibrations": "calculated", "desorption": {"log10_prefactor_per_second_at_400_C": 17.4, "log10_rate_constant_per_second": {"r²SCAN+rVV10": [-46.6, -32.3, -23.3], "rev-vdW-DF2": [-42.0, -28.8, -20.4], "optB88-vdW": [-41.3, -28.2, -19.9], "spread": [5.3, 4.1, 3.4]}}}, "fastest_reaction_by_r²SCAN+rVV10_at_400_C": {"equation": "MoCl₅ → MoCl₄* + Cl*", "doubts": ["Some of these results are doubtful; see the notes after them."], "sort": "scission of its Mo–Cl bond", "bader_charge_of_the_gas's_atoms_at_its_end_e": -2.19, "reaction_energy_eV": {"r²SCAN+rVV10": -7.56, "rev-vdW-DF2": -6.98, "optB88-vdW": -6.85, "spread": "0.71 eV (9%)"}, "vibrations": "calculated", "notes_on_the_results": {"doubts": ["No barrier was found on the path to its product, so its rate is an upper limit."]}}, "log10_rate_of_the_fastest_reaction_per_site_per_second": {"r²SCAN+rVV10": [4.1, 4.1, 4.0], "rev-vdW-DF2": [4.1, 4.1, 4.0], "optB88-vdW": [4.1, 4.1, 4.0], "spread": [0.0, 0.0, 0.0]}, "notes_on_the_results": {"doubts": ["The search for poses also met a reacted state (MoCl₅ → MoCl₃* + Cl* + Cl*) at about -7.7 eV in r²SCAN+rVV10, below the bound molecule and every product on the surface that is given. No path to it is given, so the molecule may be held more firmly than these values and rates suggest."]}}, "SiO₂": {"cell": "1.45 nm², 101 atoms before the gas, 1×1 k-points and 540 eV", "whole_molecule": {"held_by": "1 bond between its Mo and the face's O and 1 hydrogen bond between its Cl and the face's H", "shortest_distances_Å": {"its Mo to the face's O": 2.28, "its Cl to the face's H": 2.11}, "bader_charge_of_the_bound_molecule_e": -0.04, "binding_energy_eV": {"r²SCAN+rVV10": -1.08, "rev-vdW-DF2": -0.9, "optB88-vdW": -1.18, "HSE06-D3(BJ)": -1.15, "spread": "0.28 eV (26%)"}, "vibrations": "calculated", "desorption": {"log10_prefactor_per_second_at_400_C": 17.6, "log10_rate_constant_per_second": {"r²SCAN+rVV10": [8.3, 10.4, 11.7], "rev-vdW-DF2": [10.0, 11.7, 12.8], "optB88-vdW": [7.4, 9.7, 11.1], "HSE06-D3(BJ)": [7.6, 9.9, 11.3], "spread": [2.6, 2.0, 1.7]}}}, "fastest_reaction_by_r²SCAN+rVV10_at_400_C": {"equation": "O–H* + MoCl₅ → O–MoCl₄* + HCl", "doubts": ["Some of these results are doubtful; see the notes after them."], "sort": "exchange of its Cl with the face's O–H", "lengths_at_its_top_Å": {"O–H, parting": 1.83, "H–Cl, forming": 1.31, "Mo–O, forming": 1.96}, "barrier_eV": {"r²SCAN+rVV10": 0.66, "rev-vdW-DF2": 0.6, "optB88-vdW": 0.56, "HSE06-D3(BJ)": 0.64, "spread": "0.10 eV (15%)"}, "top_eV": {"r²SCAN+rVV10": -0.41, "rev-vdW-DF2": -0.31, "optB88-vdW": -0.62, "HSE06-D3(BJ)": -0.51, "spread": "0.31 eV (76%)"}, "reaction_energy_with_the_by_product_in_the_gas_eV": {"r²SCAN+rVV10": -0.2, "rev-vdW-DF2": -0.15, "optB88-vdW": -0.4, "HSE06-D3(BJ)": -0.35, "spread": "0.25 eV (125%)"}, "the_same_with_the_product_settled_to_a_lower_form_which_the_rates_do_not_use_eV": {"r²SCAN+rVV10": -0.67, "rev-vdW-DF2": -0.5, "optB88-vdW": -0.65, "HSE06-D3(BJ)": -0.72, "spread": "0.22 eV (33%)"}, "desorption_barrier_of_the_by_product_eV": {"r²SCAN+rVV10": 0.34, "rev-vdW-DF2": 0.31, "optB88-vdW": 0.4, "HSE06-D3(BJ)": 0.37, "spread": "0.09 eV (26%)"}, "vibrations": "calculated", "log10_prefactor_per_second_at_400_C": 13.3, "notes_on_the_results": {"doubts": ["Another proposed path, which might be lower, came to nothing in DFT."]}}, "log10_rate_of_the_fastest_reaction_per_site_per_second": {"r²SCAN+rVV10": [3.1, 2.3, 1.8], "rev-vdW-DF2": [2.2, 1.6, 1.2], "optB88-vdW": [4.1, 3.7, 3.1], "HSE06-D3(BJ)": [3.8, 3.0, 2.4], "spread": [1.9, 2.1, 1.9]}, "other_reactions": [{"equation": "MoCl₅ → MoCl₄* + Cl*", "no_result": "DFT followed it, but its top, its product or its rate was unsound, so its values are left out. As calculated it wasn't clearly faster than those that are given, though it might be."}]}}, "inhibitor_on_the_clean_surfaces": {"Mo(110)": {"cell": "1.12 nm², 64 atoms before the gas, 3×3 k-points and 510 eV", "whole_molecule": {"held_by": "1 bond between its N and the face's Mo and 9 bonds between its C and the face's Mo", "shortest_distances_Å": {"its N to the face's Mo": 2.08, "its C to the face's Mo": 2.2}, "its_most_stretched_bond": "C–N, by 6%", "bader_charge_of_the_bound_molecule_e": -1.15, "binding_energy_eV": {"r²SCAN+rVV10": -3.17, "rev-vdW-DF2": -2.86, "optB88-vdW": -2.65, "spread": "0.52 eV (16%)"}, "vibrations": "calculated", "desorption": {"log10_prefactor_per_second_at_400_C": 17.9, "log10_rate_constant_per_second": {"r²SCAN+rVV10": [-12.4, -5.6, -1.4], "rev-vdW-DF2": [-9.4, -3.3, 0.6], "optB88-vdW": [-7.4, -1.7, 1.8], "spread": [5.0, 3.9, 3.2]}}}, "fastest_reaction_by_r²SCAN+rVV10_at_400_C": {"equation": "pyridine → C₅H₄N* + H*, by C–H scission", "doubts": ["Some of these results are doubtful; see the notes after them."], "sort": "scission of one of its C–H bonds", "lengths_at_its_top_Å": {"C–H, parting": 1.66}, "bader_charge_of_the_gas's_atoms_at_its_end_e": -1.78, "barrier_eV": {"r²SCAN+rVV10": 0.82, "rev-vdW-DF2": 0.76, "optB88-vdW": 0.78, "spread": "0.06 eV (7%)"}, "top_eV": {"r²SCAN+rVV10": -2.35, "rev-vdW-DF2": -2.1, "optB88-vdW": -1.87, "spread": "0.48 eV (20%)"}, "reaction_energy_eV": {"r²SCAN+rVV10": -3.29, "rev-vdW-DF2": -2.95, "optB88-vdW": -2.74, "spread": "0.55 eV (17%)"}, "vibrations": "calculated", "log10_prefactor_per_second_at_400_C": 13.5, "notes_on_the_results": {"doubts": ["By r²SCAN+rVV10 at 400 °C its H could return within a second, so its rate holds only if that H is carried off."]}}, "log10_rate_of_the_fastest_reaction_per_site_per_second": {"r²SCAN+rVV10": [5.4, 5.4, 5.3], "rev-vdW-DF2": [5.4, 5.4, 5.3], "optB88-vdW": [5.4, 5.4, 5.3], "spread": [0.0, 0.0, 0.0]}}, "SiO₂": {"cell": "1.45 nm², 101 atoms before the gas, 1×1 k-points and 540 eV", "whole_molecule": {"held_by": "1 hydrogen bond between its N and the face's H", "shortest_distances_Å": {"its N to the face's H": 1.55}, "bader_charge_of_the_bound_molecule_e": 0.1, "binding_energy_eV": {"r²SCAN+rVV10": -1.17, "rev-vdW-DF2": -1.15, "optB88-vdW": -1.32, "HSE06-D3(BJ)": -1.28, "ωB97M-V": -1.12, "spread": "0.20 eV (17%)"}, "vibrations": "calculated", "desorption": {"log10_prefactor_per_second_at_400_C": 16.5, "log10_rate_constant_per_second": {"r²SCAN+rVV10": [6.3, 8.6, 10.0], "rev-vdW-DF2": [6.5, 8.8, 10.2], "optB88-vdW": [4.9, 7.5, 9.1], "HSE06-D3(BJ)": [5.3, 7.8, 9.4], "ωB97M-V": [6.7, 9.0, 10.3], "spread": [1.8, 1.5, 1.2]}}}, "reactions": "None was found, of the sorts that are searched."}}, "inhibitor_layers": {"Mo(110)": {"form": "a layer of C₅H₄N from pyridine, held by N–Mo and C–Mo bonds (pyridine → C₅H₄N* + ½ H₂)", "molecules_in_the_cell": 7, "molecules_per_nm2": 4.6, "height_Å": 5.1, "bonds_to_the_face": {"C–Mo": {"for_each_molecule": 2.7, "mean_Å": 2.32}, "N–Mo": {"for_each_molecule": 2.3, "mean_Å": 2.28}}, "share_of_the_face_hidden_from_above": 0.93, "widest_opening_from_above_Å": 1.1, "widest_opening_with_one_missing_Å": 1.5, "energy_of_adding_the_first_eV": {"r²SCAN+rVV10": -2.46, "rev-vdW-DF2": -2.28, "optB88-vdW": -2.1, "spread": "0.36 eV (15%)"}, "loss_by_H₂": {"equation": "C₅H₄N* + H₂ → pyridine + H*", "doubts": ["Some of these results are doubtful; see the notes after them."], "top_eV": {"rev-vdW-DF2": 0.14, "optB88-vdW": 0.24}, "reaction_energy_with_the_by_product_in_the_gas_eV": {"r²SCAN+rVV10": 0.96, "rev-vdW-DF2": 0.82, "optB88-vdW": 0.85, "spread": "0.14 eV (15%)"}, "vibrations": "calculated", "log10_rate_per_molecule_per_second": {"r²SCAN+rVV10": [-5.9, -0.7, 1.7], "rev-vdW-DF2": [-2.7], "optB88-vdW": [-2.4, 1.1, 1.9]}, "notes_on_the_results": {"doubts": ["Its path passes through a minimum at -1.45 eV in r²SCAN+rVV10, and its rate includes the wait there, with another state's vibrations standing in for that minimum's.", "Its saddle is DFT's version of a proposed path's top, and wasn't joined to the reactants and the product, so a higher one may lie on the way.", "The saddle relaxes back to a split H₂, whose energy is known only in r²SCAN+rVV10. The other methods' rates shift that by their median difference in 35 like losses on this face.", "The layer is crowded, in that its weakest molecule gains 1.4 eV less than a lone one in r²SCAN+rVV10. Any one molecule's loss can relieve that, so a fast loss may only thin the layer."]}}}, "SiO₂": {"form": "a layer of whole pyridine molecules (pyridine → pyridine*)", "doubts": ["Some of these results are doubtful; see the notes after them."], "molecules_in_the_cell": 3, "molecules_per_nm2": 2.1, "height_Å": 2.8, "hydrogen_bonds": {"the face's O–H to its N": {"for_each_molecule": 1.0, "mean_Å": 1.63}}, "share_of_the_face_hidden_from_above": 0.55, "widest_opening_from_above_Å": 5.6, "widest_opening_with_one_missing_Å": 5.7, "face's_protons_left_in_the_cell": {"O–H": 6}, "energy_of_adding_the_first_eV": {"r²SCAN+rVV10": -1.17, "rev-vdW-DF2": -1.15, "optB88-vdW": -1.32, "HSE06-D3(BJ)": -1.28, "ωB97M-V": -1.12, "spread": "0.20 eV (17%)"}, "notes_on_the_results": {"doubts": ["By r²SCAN+rVV10 this form wouldn't be taken up in 100 s at 100 Pa and then stay for a second, between 100 and 300 °C, so the layer may not form.", "The layer that we call full hides 55% of the face, not counting the face's own groups, and has an opening 5.6 Å wide. One more molecule can be added, and only our criterion on its energy stops the layer there."]}}}, "precursor_on_a_full_layer": {"Mo(110)": {"cell": "1.54 nm², with 158 atoms in the slab and its layer, 2×2 k-points and a cutoff of 510 eV", "doubts": ["Some of these results are doubtful; see the notes after them."], "not_searched": ["No further reaction was searched, since in the learned potential the precursor reacts freely with the face itself."], "whole_molecule": {"held_by": "the charge that it has traded with the surface, with no bond or hydrogen bond, going by distances", "shortest_distances_Å": {"its Cl to an inhibitor's H": 2.54}, "height_of_its_Mo_above_the_undisturbed_layer's_highest_heavy_atom_Å": 2.6, "bader_charge_of_the_bound_molecule_e": -0.9, "binding_energy_eV": {"r²SCAN+rVV10": -2.51, "rev-vdW-DF2": -2.02, "optB88-vdW": -2.28, "spread": "0.49 eV (20%)"}, "vibrations": "estimated", "desorption": {"log10_prefactor_per_second_at_400_C": 16.8, "log10_rate_constant_per_second": {"r²SCAN+rVV10": [-6.0, -0.9, 2.3], "rev-vdW-DF2": [-1.2, 2.8, 5.4], "optB88-vdW": [-3.7, 0.9, 3.8], "spread": [4.8, 3.7, 3.1]}}}, "fastest_reaction_by_r²SCAN+rVV10_at_400_C": {"equation": "MoCl₅ → MoCl₄* + Cl*, where the product has changes beyond this equation (1 more Cl parted from the Mo)", "doubts": ["Some of these results are doubtful; see the notes after them."], "sort": "scission of its Mo–Cl bond", "reaction_energy_eV": {"r²SCAN+rVV10": -2.32, "rev-vdW-DF2": -1.68, "optB88-vdW": -1.66, "spread": "0.66 eV (28%)"}, "vibrations": "from the clean face and estimated", "notes_on_the_results": {"doubts": ["No barrier was found on the path to its product. By r²SCAN+rVV10 at 400 °C its product mostly falls back, so its rate rests on the assumed further step, and would be higher if that is quicker.", "That nothing hinders its way from the gas is the learned potential's finding alone.", "Other bonds changed too, or an inhibitor was pushed up, and the energies include that."]}}, "note_on_the_rates": "They take the molecule to wait as the bound ion, whose coverage isn't known. An empty site's rate, which is an upper limit, has a log10 of 2.3 at 400 °C in r²SCAN+rVV10.", "log10_rate_of_the_fastest_reaction_per_site_per_second": {"r²SCAN+rVV10": [-3.0, -2.6, -2.4], "rev-vdW-DF2": [-4.4, -3.7, -4.6], "optB88-vdW": [-7.1, -5.8, -5.2], "spread": [4.1, 3.2, 2.8]}, "notes_on_the_results": {"doubts": ["The bound precursor is partly or wholly an ion, with no bond to the face or the layer. Such ions repel, so this binding holds only for about one to a cell, and doesn't show that they would fill the sites. No hybrid checked that transfer of charge, which semilocal functionals tend to overstate."]}}, "SiO₂": "It wasn't calculated, since this layer isn't shown to stay at any of these temperatures, by any of the methods."}, "precursor_on_a_layer_with_one_molecule_missing": {"Mo(110)": {"cell": "1.54 nm², with 148 atoms in the slab and its layer, 2×2 k-points and a cutoff of 510 eV", "doubts": ["Some of these results are doubtful; see the notes after them."], "not_searched": ["No further reaction was searched, since in the learned potential the precursor reacts freely with the face itself."], "whole_molecule": {"held_by": "the charge that it has traded with the surface, with no bond or hydrogen bond, going by distances", "shortest_distances_Å": {"its Cl to the face's Mo": 3.49}, "height_of_its_Mo_above_the_undisturbed_layer's_highest_heavy_atom_Å": 1.6, "bader_charge_of_the_bound_molecule_e": -0.99, "binding_energy_eV": {"r²SCAN+rVV10": -2.58, "rev-vdW-DF2": -1.99, "optB88-vdW": -2.3, "spread": "0.59 eV (23%)"}, "vibrations": "estimated", "desorption": {"log10_prefactor_per_second_at_400_C": 16.8, "log10_rate_constant_per_second": {"r²SCAN+rVV10": [-6.6, -1.4, 1.9], "rev-vdW-DF2": [-1.0, 3.0, 5.5], "optB88-vdW": [-3.9, 0.7, 3.6], "spread": [5.6, 4.4, 3.6]}}}, "fastest_reaction_by_r²SCAN+rVV10_at_400_C": {"equation": "MoCl₅ → MoCl₄* + Cl*", "doubts": ["Some of these results are doubtful; see the notes after them."], "sort": "scission of its Mo–Cl bond", "reaction_energy_eV": {"r²SCAN+rVV10": -3.24, "rev-vdW-DF2": -2.6, "optB88-vdW": -2.65, "spread": "0.64 eV (20%)"}, "vibrations": "from the clean face and estimated", "notes_on_the_results": {"doubts": ["No barrier was found on the path to its product, so its rate is an upper limit.", "That nothing hinders its way from the gas is the learned potential's finding alone."]}}, "log10_rate_of_the_fastest_reaction_per_site_per_second": {"r²SCAN+rVV10": [4.1, 4.1, 4.0], "rev-vdW-DF2": [4.1, 3.9, 1.1], "optB88-vdW": [4.1, 4.0, 1.4], "spread": [0.0, 0.2, 2.9]}, "other_reactions": [{"equation": "MoCl₅ → its products* (Mo–Cl parted)", "doubts": ["Some of these results are doubtful; see the notes after them."], "r²SCAN+rVV10": {"reaction_energy_eV": -2.87}, "notes_on_the_results": {"doubts": ["No barrier was found.", "That nothing hinders its way from the gas is the learned potential's finding alone.", "Its product has a MoCl₄ with no bond to the face or the layer. Whether that would stay wasn't calculated."]}}], "notes_on_the_results": {"doubts": ["The bound precursor is partly or wholly an ion, with no bond to the face or the layer. Such ions repel, so this binding holds only for about one to a cell, and doesn't show that they would fill the sites. No hybrid checked that transfer of charge, which semilocal functionals tend to overstate."]}}, "SiO₂": "It wasn't calculated, since this layer isn't shown to stay at any of these temperatures, by any of the methods."}, "comparison": {"about": "These are calculated steps on ideal slabs, and no forecast of whether or where a film grows, even where the methods agree. A rule that we built on such steps called 22 of 50 published cases of selective deposition rightly (44%), where always saying “no selectivity” gets 25. What follows comes from the same states as the rates above. The precursor's uptake is how often an empty site gains it for at least a second. Where the bound molecule stays that long, every collision is assumed to count, less any that a calculated saddle before that state turns back. Otherwise it's the collisions times the chance of its likeliest reaction that leaves its central atom there. It has a range where a product can fall back or carry that atom off, or where the whole molecule, if it ignored its neighbours, would fill most sites but leaves within a second, as the further step that uses that state up takes a second or no time. Where r²SCAN+rVV10 has a by-product leave within that second, its calculated exit is the further step, and gives no range. By our own criterion the inhibitor stays where a lone molecule takes the layer's form within 100 s at 100 Pa, and then can't return to the gas within a second. A form that loses an H to a metal, or an acidic one to a bare metallic nitride's N or a metal's adsorbed O (whose hop to the metal is assumed), stays instead unless it's over 0.2 eV uphill in free energy, with that H adsorbed or gone as H₂ at 0.1 Pa, and always where we lack the H's energy. The layer is then taken to be complete, unless heat removes one of its molecules, or takes one over the top of a scission on a metal (other than a β hydrogen's), within a second, which may only thin it, and the precursor then has no rate. Nor has it where a form that wouldn't last crosses such a top, or loses one of two fragments other than H, sooner than it returns to the gas. Otherwise, where no form stays the surface is taken to be clean, though a few molecules may still break there, and where only another form does, whose layer wasn't calculated, the precursor has no rate. A layer is full by our own cut-off on what a further molecule gains, and a missing molecule's site is as it was before the inhibitor came. Further bonds, cross-links and reactions of a molecule's leftover ligands are left out, and only a few sorts of loss were searched. A form that has given off a by-product is assumed not to return, though on a hydroxylated oxide it might, by taking a neighbouring OH's proton.", "the_inhibitor's_fate": {"Mo(110)": {"note": "These leave out its decomposition, which has no calculated rate.", "r²SCAN+rVV10": ["stays unless it decomposes", "stays unless it decomposes", "stays unless it decomposes"], "rev-vdW-DF2": ["stays unless it decomposes", "stays unless it decomposes", "stays unless it decomposes"], "optB88-vdW": ["stays unless it decomposes", "stays unless it decomposes", "stays unless it decomposes"]}, "SiO₂": {"r²SCAN+rVV10": ["doesn't stay", "doesn't stay", "doesn't stay"], "rev-vdW-DF2": ["doesn't stay", "doesn't stay", "doesn't stay"], "optB88-vdW": ["doesn't stay", "doesn't stay", "doesn't stay"], "HSE06-D3(BJ)": ["doesn't stay", "doesn't stay", "doesn't stay"], "ωB97M-V": ["doesn't stay", "doesn't stay", "doesn't stay"]}}, "log10_of_the_precursor's_uptake_on_Mo(110)_over_that_on_SiO₂": {"without the inhibitor": {"r²SCAN+rVV10": [1.0, 1.8, 2.2], "rev-vdW-DF2": [2.0, 2.5, 2.8], "optB88-vdW": [0.0, 0.4, 1.0], "spread": [2.0, 2.1, 1.8]}}, "at_400_C": {"the inhibitor": "By r²SCAN+rVV10, on Mo(110) the inhibitor stays unless it decomposes, and on SiO₂ it doesn't stay. On Mo(110) H₂ removes a better-held molecule of the layer in very roughly 10^1 s (C₅H₄N* + H₂ → pyridine + H*, +1.0 eV), which may only thin it, as it's crowded. What that leaves can differ from the calculated gap. On Mo(110) no rate is given for the layer's loss by heat. The film's own surface is like Mo(110), so in this model further doses of the inhibitor would fare on the film as they do there.", "without the inhibitor": "By r²SCAN+rVV10, on Mo(110) the precursor binds by 6.8 eV and stays, and is assumed to be taken up at every collision, which is an upper limit, as any barrier on its way in is left out. On SiO₂ the precursor is taken up by reacting (O–H* + MoCl₅ → O–MoCl₄* + HCl), at about 10^2 s⁻¹. On SiO₂ that reaction may have an easier way than the one that is given, so the rate may be too low. Its calculated uptake is at least tenfold faster on Mo(110) by r²SCAN+rVV10 and rev-vdW-DF2, but within tenfold on the two by optB88-vdW. It's over 1 s⁻¹ on both by all 3 methods."}}}